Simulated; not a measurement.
{"formula": "Sc3HfIr12", "space_group": "P4/mmm", "property": "relaxed structure and formation energy", "method": {"name": "r²SCAN", "program": "dft", "known_error": "On alloys and other crystals with few anions or none in our tests, it missed measured formation enthalpies by 0.05 eV per atom and volumes by 1.5% on average. Its competing phases and elements may have used any of our builds. Put on one zero, their energies agreed within 0.13 meV per atom in nine of ten, but about one magnetic run in fifty ended in another state."}, "notes": ["A learned potential took the relaxation's first steps, and DFT finished it. No distortion of lower symmetry was looked for, except any that an order of spins or orbitals brings, so the crystal may be unstable against one.", "The values with spin–orbit coupling rest on a further run, with no atom moved. All the others leave it out.", "The hull is built from a list of measured and predicted phases of these elements, in the same method. Most of those were relaxed by a learned potential and then loosely by DFT, which in a few left the potential's cell as it was.", "In our tests the cohesive energies of 22 transition metals missed by 0.4 eV per atom on average, and a compound carries its elements' errors in proportion.", "The states at the Fermi level are averaged over about 0.1 eV.", "A label such as Sc1 counts that element's sites, in the structure's order.", "The formation energy is relative to hcp Sc (ferromagnetic in r²SCAN, unlike the real metal; the moments lower that metal by about 40 meV per Sc atom), hcp Hf and fcc Ir.", "Our list of phases has no other structure of this formula, so none was compared."], "structure": {"cell": {"a": 3.926, "c": 15.691}, "sites": [["Sc", "1a", 0, 0, 0], ["Sc", "2g", 0, 0, 0.2496], ["Hf", "1b", 0, 0, 0.5], ["Ir", "1c", 0.5, 0.5, 0], ["Ir", "1d", 0.5, 0.5, 0.5], ["Ir", "2h", 0.5, 0.5, 0.249], ["Ir", "4i", 0, 0.5, 0.1247], ["Ir", "4i", 0, 0.5, 0.3745]], "relaxed_in": "r²SCAN", "before_relaxation": {"source": "a guess, made by putting other elements into another crystal's structure, and relaxing or resizing it with learned potentials", "space_group": "P4/mmm", "cell": {"a": 3.933, "c": 15.697}, "sites": [["Sc", "1a", 0, 0, 0], ["Sc", "2g", 0, 0, 0.2493], ["Hf", "1b", 0, 0, 0.5], ["Ir", "1c", 0.5, 0.5, 0], ["Ir", "1d", 0.5, 0.5, 0.5], ["Ir", "2h", 0.5, 0.5, 0.25], ["Ir", "4i", 0, 0.5, 0.1248], ["Ir", "4i", 0, 0.5, 0.3746]]}}, "values": {"formation_energy_eV_per_atom": -0.702, "energy_above_hull_meV_per_atom": 9, "cohesive_energy_eV_per_atom": 7.2, "band_gap_eV": 0.0, "states_at_fermi_level_per_eV_per_atom": 1.05, "unenhanced_sommerfeld_coefficient_mJ_per_K2_per_mol_of_atoms": 2.47, "density_g_per_cm3": 17.99, "volume_Å3_per_atom": 15.11, "magnetic_order": "none", "formation_energy_with_spin_orbit_eV_per_atom": -0.696, "band_gap_with_spin_orbit_eV": 0.0, "states_at_fermi_level_with_spin_orbit_per_eV_per_atom": 1.08, "dimensions_of_bonding": 3, "is_polar": false, "nearest_neighbours_Å": {"Ir–Ir": 2.77, "Sc–Ir": 2.77, "Hf–Ir": 2.78}, "neighbours": {"Sc1 and Sc2": "12 Ir at 2.77 to 2.78 Å [cuboctahedron]", "Hf": "12 Ir at 2.78 Å [cuboctahedron]", "Ir1, Ir3 and Ir4": "8 Ir at 2.77 to 2.78 Å and 4 Sc at 2.77 to 2.78 Å [cuboctahedron]", "Ir2": "4 Hf at 2.78 Å and 8 Ir at 2.78 Å [cuboctahedron]", "Ir5": "2 Sc at 2.77 Å, 8 Ir at 2.78 Å and 2 Hf at 2.78 Å [cuboctahedron]"}, "shortest_distances_of_other_pairs_Å": {"Sc–Sc": 3.92, "Hf–Hf": 3.93, "Sc–Hf": 3.93}, "lowest_mixture_of_other_formulas": [{"formula": "ScIr2", "space_group": "P6_3/mmc", "share_of_atoms": 0.45, "formation_energy_eV_per_atom": -0.848, "structure_is_from": "OQMD"}, {"formula": "ScIr7", "space_group": "Fm-3m", "share_of_atoms": 0.3, "formation_energy_eV_per_atom": -0.389, "structure_is_from": "Alexandria"}, {"formula": "HfIr3", "space_group": "Pm-3m", "share_of_atoms": 0.25, "formation_energy_eV_per_atom": -0.848, "structure_is_from": "the Materials Project"}], "energy_above_that_mixture_meV_per_atom": 9}, "notes_on_the_results": {"notes": ["The ScIr₂ in the mixture lies 37 meV per atom below a measured form, which is in space group Fd-3m (COD 2310175).", "The relaxed crystal is itself among the listed phases, one built by analogy with a form of Sc₃HfPd₁₂.", "No lower state came from starting with parallel or opposed spins."]}, "run_times": {"relaxation_and_ground_state": ["The learned potential PET-MAD, first guess at the structure, which DFT may not use (16 atoms): 18 s on 4 vCPUs (AMD EPYC).", "r²SCAN single point, 2 runs (16 atoms): 17 s (243 k-points, light settings) and 24 s (32 k-points, spin-polarised) on 4 vCPUs (Intel Xeon).", "r²SCAN single point, 21 runs (16 atoms): from 9 s to 24 s (both of those: 243 k-points, spin-polarised, light settings) on 16 vCPUs, summing to 4.6 min.", "r²SCAN relaxation (16 atoms, 196 k-points, 5 steps): 12 s on 16 vCPUs (AMD EPYC).", "r²SCAN single point with band energies (16 atoms, 196 k-points, bands at 111 k-points): 13 s on 16 vCPUs (AMD EPYC).", "r²SCAN single point with density of states (16 atoms, 98 k-points, 784-point k-mesh for the density of states): 12 s on 16 vCPUs (AMD EPYC).", "r²SCAN+SOC single point with density of states (16 atoms, 98 k-points, 784-point k-mesh for the density of states): 33 s on 16 vCPUs (AMD EPYC).", "Together these used 96 vCPU-minutes."]}}